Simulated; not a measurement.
{"material": "amorphous SiO₂/largely crystalline HfO₂ with an oxide layer of 75% Tc and 25% Na", "family": "dipole layers between amorphous silica and largely crystalline hafnia", "design": {"dopant": "Na", "codopant": "Tc", "share": 75}, "added_cations_1e14_per_cm2": {"Na": 1.81, "Tc": 5.44}, "method": "Learned potentials made this structure. NEP89 quenched the two films, and PET-MAD relaxed them, and then, with every mass set to 25 u, melted the middle of the stack at 5000 K, held it at 3200 K for 4.5 ps, cooled it to 1400 K in 9 ps and then to 100 K, and relaxed it. r²SCAN at 500 eV (PAW, Γ point, dipole correction) then relaxed it for up to 12 steps, towards 0.12 eV/Å. Atoms tagged 0 stayed where the potentials put them, and those tagged 2 moved as one body. The undoped stacks' and crystalline oxides' values were calculated beforehand in the DFT code, with the same PAW files. A threshold shift is the vacuum step of a blank, which is the same stack with a layer of HfO₂, less this stack's. In trials with Tc alone, no chain of bonds joined the silica to the hafnia in 8 of 11 cells. The shift of such a cell is that of two separate faces with the oxide between them, and not of a bonded gate stack.", "check_against_measurements": "This method missed its check: for six elements, differences between mean shifts were 0.32 V off, where 0.25 was allowed and predicting no change gives 0.44. That supports a large change's direction, and not its size. The other quantities are unchecked. No measured shift was compared for Na. No measured shift was compared for Tc.", "limits": "There is no silicon channel, gate metal or fixed charge, and the layer was put at the interface by hand. The potentials have no explicit long-range electrostatics. PET-MAD's energies favour large dipoles more than r²SCAN's do, so it probably exaggerates differences between layers. The slab's free faces can set its gap. The melt's height is fixed by an assumed volume for each oxide, which the added thickness mostly repeats.", "note": "This is one small glass. Its step scatters from glass to glass by 0.6 to 1.2 V, depending on the layer, so only the mean of many is a prediction. A state's shares are as the DFT code divides it among the atoms, and another division would give other shares.", "zero_of_the_shifts": "The blank only adds HfO₂ to HfO₂, which should shift nothing, yet its vacuum step lies 0.26 ± 0.05 V from that of the stack with no layer, for an unknown cause. So the zero of these shifts is unsure by about that much, and those from the blank were mostly more negative than the measured ones.", "left_out_of_the_mean_because": "the gap was under 0.2 eV", "r2SCAN": {"vacuum_step_hafnia_less_silica_eV": -0.298, "slab_gap_eV": 0.047, "highest_filled_state_shares": {"Si": 0.0, "O": 0.95, "Hf": 0.04, "Na": 0.0, "Tc": 0.0}, "lowest_empty_state_shares": {"Si": 0.02, "O": 0.49, "Hf": 0.0, "Na": 0.0, "Tc": 0.49}, "threshold_shift_V": -1.844, "largest_force_left_eV_per_angstrom": 0.495, "dopants": {"Na": {"effective_coordination_number": 3.1, "oxygen_bond_angstrom": 2.292, "share_of_its_oxygens_on_Si": 0.14, "share_of_its_oxygens_on_Hf": 0.43}, "Tc": {"effective_coordination_number": 3.83, "oxygen_bond_angstrom": 1.715, "share_of_its_oxygens_on_Si": 0.12, "share_of_its_oxygens_on_Hf": 0.29}}, "Si_O_Si_bridges": 46, "oxygens_on_one_Si": 4, "O_O_bonds": 0}, "structure_from_the_learned_potentials": {"cell_angstrom": [10.5, 10.5, 32.0], "elements": "Si Si O O O Si O Si Si O O Si O O Si O O O O O O Si O O Si Si Si Si O O O Si O O O O Si O Si O O O O O Si O O O Si O O Si O Si O O Si O O O Si O Si O O O O O Si O Si O Hf O Hf O O O O O O O O O Hf Hf Hf Hf O O O O O O O Hf Hf Hf O O O O O Hf Hf O O O O Hf O Hf O O O Hf O Hf Hf O Hf O O Hf O O O O Hf Hf Hf O Hf O O O O O Hf O Hf O O O O O O O Na Tc O O O Tc O O O Tc O O O Tc O O Na O O O O O Tc O O Tc", "tags": "110100111011100001001011010000100110001000000011011111000101111100111011111111111121212121222112112221222221222212122122121212212121112121111222111111111111111111111111111111", "positions_angstrom": [[9.968, 5.524, 12.677], [5.802, 7.566, 9.822], [6.332, 1.3, 5.48], [3.315, 4.32, 12.505], [5.314, 8.679, 8.688], [4.929, 1.329, 6.334], [4.902, 2.662, 11.008], [8.342, 3.844, 10.861], [0.135, 10.014, 11.994], [9.841, 3.925, 7.208], [7.175, 4.112, 12.01], [8.423, 1.193, 12.259], [1.181, 3.17, 11.642], [1.359, 10.039, 5.727], [8.41, 9.022, 7.675], [3.289, 8.158, 5.907], [5.456, 6.79, 6.704], [9.453, 4.969, 11.256], [3.045, 9.826, 7.92], [9.927, 9.384, 7.246], [4.526, 6.662, 10.316], [8.284, 3.799, 7.669], [2.644, 1.75, 9.93], [9.691, 0.496, 12.952], [10.483, 0.13, 6.372], [8.766, 4.673, 15.239], [7.74, 1.018, 6.255], [6.879, 6.454, 7.398], [4.402, 2.863, 6.414], [0.426, 1.409, 7.242], [9.475, 8.928, 11.449], [3.821, 6.833, 6.686], [3.861, 0.31, 5.644], [5.276, 3.203, 13.671], [9.753, 4.54, 13.957], [8.003, 7.577, 7.07], [0.567, 2.962, 7.634], [3.082, 6.84, 8.165], [1.124, 2.04, 10.443], [7.867, 2.301, 7.241], [8.279, 9.181, 9.267], [9.19, 0.723, 5.501], [6.716, 6.516, 9.018], [3.444, 5.372, 6.06], [4.472, 10.071, 8.693], [1.948, 3.514, 7.059], [7.51, 1.87, 13.394], [4.439, 10.474, 10.271], [2.856, 9.693, 6.29], [9.129, 6.878, 13.034], [8.864, 2.354, 11.194], [3.486, 5.813, 9.357], [6.716, 8.183, 11.029], [6.853, 3.334, 13.43], [8.104, 3.951, 9.261], [0.556, 2.949, 9.252], [3.469, 4.04, 7.01], [1.37, 9.311, 12.583], [7.447, 10.14, 7.037], [7.352, 4.075, 14.775], [4.225, 2.984, 12.501], [0.462, 0.617, 10.766], [1.941, 4.597, 11.701], [1.073, 5.71, 12.537], [3.98, 4.497, 8.515], [5.157, 0.792, 7.868], [2.274, 5.326, 10.296], [7.514, 0.127, 11.425], [3.885, 1.362, 10.866], [7.414, 4.981, 6.973], [8.013, 9.204, 10.835], [6.272, 6.625, 13.69], [9.419, 9.078, 21.137], [2.521, 7.377, 22.74], [7.698, 6.365, 22.309], [7.772, 7.753, 20.797], [8.457, 6.264, 15.564], [9.475, 5.274, 22.367], [9.986, 4.597, 19.393], [9.453, 2.528, 22.862], [6.011, 5.288, 22.715], [0.665, 2.448, 20.874], [2.476, 9.5, 26.511], [6.023, 7.878, 22.833], [2.474, 2.816, 24.985], [6.09, 9.052, 20.989], [5.974, 8.065, 24.991], [9.327, 3.715, 21.022], [4.224, 6.662, 24.505], [4.154, 2.149, 20.822], [9.476, 9.496, 26.516], [7.724, 9.184, 24.698], [2.474, 1.44, 26.458], [6.075, 1.396, 17.104], [8.972, 1.981, 18.698], [4.226, 0.151, 26.083], [1.079, 5.695, 19.162], [2.524, 3.452, 20.792], [2.475, 6.69, 26.461], [0.725, 9.184, 24.695], [0.727, 6.663, 24.504], [3.539, 9.551, 20.7], [0.724, 3.934, 24.693], [5.974, 2.817, 24.986], [7.726, 0.15, 26.084], [2.472, 4.249, 26.512], [7.723, 6.664, 24.505], [4.082, 4.767, 21.255], [4.223, 1.413, 24.502], [7.725, 5.4, 26.084], [0.727, 1.412, 24.5], [9.475, 2.816, 24.985], [9.483, 7.818, 22.816], [5.976, 4.245, 26.514], [5.939, 2.513, 22.877], [4.224, 5.4, 26.086], [7.726, 1.412, 24.501], [7.721, 1.124, 22.399], [0.725, 5.4, 26.083], [9.475, 6.687, 26.458], [0.759, 1.139, 22.427], [4.225, 3.934, 24.697], [2.289, 4.17, 18.987], [9.475, 8.066, 24.989], [9.53, 0.018, 22.587], [4.228, 9.186, 24.694], [9.475, 1.436, 26.454], [0.847, 9.964, 20.89], [2.476, 8.066, 24.988], [4.07, 1.051, 22.5], [0.726, 0.151, 26.081], [3.457, 1.513, 12.467], [4.398, 6.533, 22.252], [2.613, 7.261, 19.683], [5.974, 9.494, 26.52], [7.525, 8.016, 17.588], [9.475, 4.247, 26.512], [2.47, 2.637, 22.844], [5.908, 3.735, 21.263], [0.768, 1.807, 17.227], [0.664, 6.556, 22.396], [5.976, 1.434, 26.453], [7.725, 3.934, 24.695], [5.972, 6.685, 26.46], [1.954, 6.199, 17.248], [7.79, 10.234, 20.873], [1.984, 9.529, 18.455], [3.627, 1.569, 18.142], [6.5, 6.288, 18.958], [3.44, 5.803, 16.385], [1.407, 5.144, 21.237], [3.491, 6.752, 14.964], [3.448, 4.185, 15.94], [9.208, 8.295, 17.646], [9.786, 8.929, 16.202], [7.497, 4.965, 20.752], [8.885, 1.123, 16.114], [2.106, 8.904, 19.995], [0.418, 7.568, 20.573], [4.823, 6.13, 17.335], [5.07, 7.362, 20.567], [9.64, 2.185, 17.162], [7.676, 2.49, 20.978], [7.653, 8.924, 14.482], [2.535, 7.678, 13.132], [2.428, 0.069, 22.78], [9.378, 3.932, 16.524], [5.611, 0.06, 19.444], [10.053, 6.837, 18.008], [5.807, 10.493, 22.395], [7.72, 7.295, 14.164], [5.775, 3.162, 19.139], [9.529, 9.4, 18.947], [5.253, 1.559, 18.555]]}, "structure_after_r2SCAN": {"cell_angstrom": [10.5, 10.5, 32.0], "elements": "Si Si O O O Si O Si Si O O Si O O Si O O O O O O Si O O Si Si Si Si O O O Si O O O O Si O Si O O O O O Si O O O Si O O Si O Si O O Si O O O Si O Si O O O O O Si O Si O Hf O Hf O O O O O O O O O Hf Hf Hf Hf O O O O O O O Hf Hf Hf O O O O O Hf Hf O O O O Hf O Hf O O O Hf O Hf Hf O Hf O O Hf O O O O Hf Hf Hf O Hf O O O O O Hf O Hf O O O O O O O Na Tc O O O Tc O O O Tc O O O Tc O O Na O O O O O Tc O O Tc", "tags": "110100111011100001001011010000100110001000000011011111000101111100111011111111111121212121222112112221222221222212122122121212212121112121111222111111111111111111111111111111", "positions_angstrom": [[10.024, 5.515, 12.714], [5.802, 7.569, 9.82], [6.332, 1.3, 5.48], [3.364, 4.299, 12.493], [5.314, 8.679, 8.688], [4.929, 1.329, 6.334], [4.945, 2.629, 11.022], [8.346, 3.852, 10.864], [0.15, 10.016, 11.971], [9.841, 3.925, 7.208], [7.176, 4.113, 12.012], [8.461, 1.217, 12.273], [1.196, 3.184, 11.641], [1.359, 10.039, 5.727], [8.41, 9.022, 7.675], [3.289, 8.158, 5.907], [5.456, 6.79, 6.704], [9.441, 4.986, 11.316], [3.045, 9.826, 7.92], [9.927, 9.384, 7.246], [4.539, 6.653, 10.311], [8.284, 3.799, 7.669], [2.669, 1.78, 9.93], [9.728, 0.501, 12.937], [10.483, 0.13, 6.372], [8.736, 4.728, 15.33], [7.74, 1.018, 6.255], [6.879, 6.454, 7.398], [4.402, 2.863, 6.414], [0.426, 1.409, 7.242], [9.456, 8.95, 11.453], [3.821, 6.833, 6.686], [3.861, 0.31, 5.644], [5.313, 3.158, 13.679], [9.767, 4.661, 14.07], [8.003, 7.577, 7.07], [0.567, 2.962, 7.634], [3.082, 6.84, 8.165], [1.147, 2.055, 10.441], [7.867, 2.301, 7.241], [8.279, 9.181, 9.267], [9.19, 0.723, 5.501], [6.716, 6.516, 9.018], [3.444, 5.372, 6.06], [4.472, 10.071, 8.693], [1.948, 3.514, 7.059], [7.603, 1.917, 13.439], [4.43, 10.466, 10.271], [2.856, 9.693, 6.29], [9.236, 6.954, 13.055], [8.893, 2.374, 11.202], [3.49, 5.816, 9.357], [6.716, 8.208, 11.025], [6.882, 3.349, 13.445], [8.104, 3.951, 9.261], [0.556, 2.949, 9.252], [3.469, 4.04, 7.01], [1.367, 9.265, 12.546], [7.447, 10.14, 7.037], [7.352, 4.167, 14.763], [4.258, 2.956, 12.512], [0.497, 0.623, 10.758], [1.987, 4.597, 11.711], [1.115, 5.684, 12.577], [3.98, 4.497, 8.515], [5.157, 0.792, 7.868], [2.28, 5.33, 10.302], [7.525, 0.164, 11.442], [3.9, 1.358, 10.869], [7.414, 4.981, 6.973], [8.0, 9.242, 10.827], [6.428, 6.806, 13.608], [9.804, 9.23, 21.39], [2.933, 7.491, 22.965], [8.119, 6.489, 22.539], [8.171, 7.892, 21.054], [8.404, 6.378, 15.576], [9.907, 5.418, 22.564], [10.373, 4.573, 19.474], [9.855, 2.662, 23.073], [6.43, 5.416, 22.939], [1.084, 2.619, 21.108], [2.892, 9.608, 26.739], [6.437, 7.997, 23.057], [2.889, 2.923, 25.213], [6.506, 9.163, 21.224], [6.389, 8.172, 25.219], [9.743, 3.856, 21.244], [4.64, 6.769, 24.733], [4.59, 2.328, 21.034], [9.891, 9.604, 26.744], [8.139, 9.291, 24.926], [2.889, 1.547, 26.686], [6.645, 1.549, 17.36], [9.339, 2.034, 18.902], [4.642, 0.258, 26.311], [1.447, 5.753, 19.302], [2.947, 3.612, 21.018], [2.89, 6.798, 26.688], [1.14, 9.291, 24.923], [1.143, 6.77, 24.732], [3.747, 9.731, 20.621], [1.14, 4.041, 24.92], [6.39, 2.924, 25.213], [8.141, 0.257, 26.312], [2.887, 4.356, 26.74], [8.138, 6.771, 24.733], [4.485, 4.929, 21.5], [4.639, 1.52, 24.729], [8.14, 5.507, 26.312], [1.142, 1.519, 24.728], [9.89, 2.923, 25.213], [9.9, 7.95, 23.047], [6.391, 4.352, 26.742], [6.362, 2.632, 23.105], [4.639, 5.507, 26.314], [8.141, 1.519, 24.729], [8.127, 1.268, 22.631], [1.141, 5.507, 26.311], [9.89, 6.794, 26.686], [1.163, 1.265, 22.627], [4.64, 4.042, 24.925], [2.768, 4.331, 19.202], [9.89, 8.173, 25.217], [9.939, 0.151, 22.848], [4.643, 9.294, 24.922], [9.89, 1.543, 26.682], [1.137, 10.181, 20.982], [2.891, 8.174, 25.216], [4.471, 1.216, 22.716], [1.141, 0.258, 26.309], [3.464, 1.502, 12.466], [4.805, 6.679, 22.5], [2.83, 7.445, 19.536], [6.389, 9.601, 26.747], [7.714, 7.846, 17.987], [9.891, 4.354, 26.74], [2.889, 2.766, 23.064], [6.326, 3.878, 21.513], [1.205, 2.653, 17.653], [1.079, 6.719, 22.595], [6.391, 1.542, 26.68], [8.141, 4.042, 24.923], [6.387, 6.793, 26.688], [2.092, 5.974, 17.214], [8.188, 10.388, 21.127], [2.046, 9.755, 18.479], [4.142, 1.743, 18.288], [6.439, 6.227, 19.151], [3.587, 5.554, 16.398], [1.773, 5.31, 21.376], [3.689, 6.57, 15.016], [3.53, 3.962, 15.87], [9.359, 8.308, 17.903], [9.694, 8.944, 16.374], [7.918, 5.108, 20.98], [9.713, 1.492, 16.281], [2.314, 9.079, 19.986], [0.797, 7.747, 20.793], [4.973, 5.812, 17.358], [5.369, 7.562, 20.801], [10.043, 2.598, 17.491], [8.096, 2.63, 21.2], [7.755, 9.015, 14.432], [2.573, 7.933, 13.621], [2.838, 0.19, 22.88], [9.283, 4.191, 16.709], [6.045, 0.253, 19.693], [10.4, 6.96, 18.176], [6.16, 10.611, 22.594], [7.878, 7.388, 14.166], [6.219, 3.351, 19.367], [9.709, 9.472, 19.13], [5.745, 1.733, 18.771]]}, "run_times": ["melt and quench of 2 cells with the learned potential PET-MAD, 64 runs (174 atoms): 2,402 to 5,936 s each on 4 vCPUs (AMD EPYC, Intel Xeon).", "r²SCAN relaxation, 128 runs (174 atoms): 200 to 1,229 s each on 16 vCPUs (AMD EPYC, Intel Xeon).", "HSE06 single point, 3 runs (174 atoms): 1,116 to 1,695 s each on 16 vCPUs (Intel Xeon)."]}